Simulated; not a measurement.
{"formula": "RbMnSbSe3", "space_group": "Cmc2_1", "property": "magnetic ground state among collinear orders", "method": {"name": "r²SCAN+rVV10", "program": "dft", "known_error": "On insulators without a U in our tests, it told rightly whether a magnet has a net moment or is an antiferromagnet in 124 of 135, missed measured ordered moments by 0.4 μB on average, and gave an order to 9 of 22 that really have none. Its competing phases and elements may have used any of our builds. Put on one zero, their energies agreed within 0.13 meV per atom in nine of ten, but about one magnetic run in fifty ended in another state."}, "notes": ["The moments are spins alone, and a site's is that within a sphere whose radius is about 0.4 of its atom's shortest bond.", "A label such as Se1 counts that element's sites, in the structure's order.", "The values with spin–orbit coupling rest on a further run, with no atom moved and the spins started along c. All the others leave it out.", "Without a U, the gap in r²SCAN+rVV10 of a compound with moments on an open d shell can be several times too narrow."], "caution": "Some of these results are doubtful; see the notes after them.", "values": {"magnetic_order": "antiferromagnetic", "kind_of_order_is_decided_in_this_method": true, "net_moment_μB_per_formula_unit": 0.0, "site_moments_μB": {"Mn": [4.19, -4.19], "Se1": [0.05, -0.05]}, "with_spin_orbit": {"sizes_of_spin_moments_μB": {"Mn": 4.19}}, "without_it_on_the_same_k_points": {"sizes_of_spin_moments_μB": {"Mn": 4.19}}, "list_of_orders": [{"order": "the ground state's order (spins opposed in all of the Mn–Mn pairs at 4.18 Å, none at 5.73 Å and half at 7.78 Å)", "energy_meV_per_magnetic_atom": -49}, {"order": "spins opposed in all of the Mn–Mn pairs at 4.18 Å, half at 5.73 Å and half at 7.78 Å", "energy_meV_per_magnetic_atom": -47}, {"order": "spins opposed in all of the Mn–Mn pairs at 4.18 Å, all at 5.73 Å and half at 7.78 Å", "energy_meV_per_magnetic_atom": -45}, {"order": "spins opposed in none of the Mn–Mn pairs at 4.18 Å, all at 5.73 Å and all at 7.78 Å", "energy_meV_per_magnetic_atom": -10.8}, {"order": "parallel spins", "energy_meV_per_magnetic_atom": 0}]}, "structure": {"cell": {"a": 4.158, "b": 14.998, "c": 11.157}, "sites": [["Rb", "4a", 0, 0.2402, 0], ["Mn", "4a", 0, 0.0424, 0.4971], ["Sb", "4a", 0, 0.4975, 0.7457], ["Se", "4a", 0, 0.1268, 0.6905], ["Se", "4a", 0, 0.129, 0.3051], ["Se", "4a", 0, 0.4432, 0.5169]], "relaxed_in": "r²SCAN+rVV10", "starting_structure": "a calculated one, made by putting other elements into a structure from the Materials Project or the Crystallography Open Database and relaxing it with the learned potential PET-OMat"}, "ground_state": {"method": "r²SCAN+rVV10", "program": "dft", "energy_above_hull_meV_per_atom": 41}, "notes_on_the_results": {"notes": ["By their coarse meshes of k-points, the list's energies can be several meV off.", "Spins are opposed in all of the Mn–Mn pairs at 4.16 Å and in none at 5.72 Å. The spins form alternating (110) layers, 4.0 Å apart.", "This is the lowest state found from nine collinear starts. The list's distances and energies, per Mn, are from rougher runs with fewer k-points, on the structure relaxed from parallel spins. With the two compared states relaxed and with the full k-points, this state lies 52 meV per Mn below parallel spins. The list leaves out further states, from −10.8 up."]}}